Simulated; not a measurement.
{"formula": "Cs2AgFe3F12", "space_group": "P-1", "property": "band gap", "method": {"name": "HSE06, without phonons or spin–orbit coupling", "program": "dft", "known_error": "In our tests on 44 magnetic insulators of 3d metals, HSE06 missed the measured gap, mostly an edge of absorption, by 0.7 eV on average, and was usually too wide."}, "notes": ["Excitations within a partly filled d shell can absorb light far below this gap.", "Coordinates of k are in the reciprocal axes of the conventional cell.", "The remaining notes are on the crystal's structure and ground state.", "r²SCAN+U can choose the wrong magnetic order, or give one to a crystal that really has none."], "caution": "The crystal's structure or ground state is in some doubt; see the notes after the results.", "structure": {"cell": {"a": 7.347, "b": 7.465, "c": 7.482, "alpha": 60.21, "beta": 61.28, "gamma": 89.79}, "sites": [["Cs", "2i", 0.1437, 0.3653, 0.2601], ["Ag", "1a", 0, 0, 0], ["Fe", "1d", 0.5, 0, 0], ["Fe", "1f", 0.5, 0, 0.5], ["Fe", "1h", 0.5, 0.5, 0.5], ["F", "2i", 0.1955, 0.3827, 0.6661], ["F", "2i", 0.1954, 0.9059, 0.2131], ["F", "2i", 0.1974, 0.9586, 0.6521], ["F", "2i", 0.4453, 0.6948, 0.6109], ["F", "2i", 0.4666, 0.8987, 0.8156], ["F", "2i", 0.4862, 0.291, 0.8024]], "relaxed_in": "r²SCAN+U (U = 2.5 eV on Fe)", "starting_structure": "a guess, made by putting other elements into another crystal's structure, and relaxing or resizing it with learned potentials"}, "values": {"band_gap_eV": 3.01, "gap_type": "direct", "valence_top_at": "zone-boundary point k = (0.5, −0.5, 0)", "conduction_bottom_at": "zone-boundary point k = (0.5, −0.5, 0)", "least_direct_gap_eV": 3.01, "sizes_of_the_largest_moments_within_atomic_spheres_μB": {"Fe": 4.08, "F": 0.14}}, "ground_state": {"method": "r²SCAN+U", "program": "dft", "energy_above_hull_meV_per_atom": 0, "band_gap_eV": 1.64, "magnetic_order": "ferrimagnetic", "kind_of_order_is_decided_in_this_method": false}, "notes_on_the_results": {"notes": ["Both edges belong to the minority spin.", "The valence bands are as high at the zone-boundary point k = (0.5, 0.5, 0.5), to within 0.01 eV.", "The remaining notes are on the crystal's structure and ground state.", "The crystal's relaxation began in space group R-3m with 18 atoms in the primitive cell, and didn't keep that symmetry.", "The magnetic order is undecided, since the lowest states are too close to rank with confidence.", "The gap depends on the order: in r²SCAN+U and on the same k-points, another state, with opposed spins and no net moment, has a gap that is 0.09 eV wider."]}, "run_times": {"this_property": ["HSE06 single point with band energies (18 atoms, 3×3×3 k-mesh, bands at 7 k-points, spin-polarised): 74 s on 16 vCPUs (Intel Xeon)."]}}